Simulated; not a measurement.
{"formula": "BaSr2Ca4", "space_group": "P3m1", "property": "electric field gradients and quadrupole couplings", "method": {"name": "r²SCAN", "program": "dft", "known_error": "In our tests on 74 crystals, none a known magnet or with a U, 83 quadrupole couplings lay typically 10% from the measured ones, but small ones can be far off, and in four salts with nearly degenerate d orbitals Fe's Mössbauer splittings were mostly 1.6 to 3 times too large."}, "notes": ["The gradients are for atoms at rest. Vzz is the tensor's principal value of largest size. A coupling is the size of eQVzz/h, for the isotope's tabulated quadrupole moment Q (Stone, IAEA, INDC(NDS)-0833, 2021). A site's number counts its element's sites in the structure's order.", "The gradients are those of the magnetic state, whose order, uneven filling of the orbitals or slight distortion can give a site a gradient or an asymmetry that the structure's symmetry forbids. Where it makes a site's atoms differ, the largest is given. An NQR line leaves out the hyperfine field of that order, which would split it."], "caution": "Some of these results are doubtful; see the notes after them.", "structure": {"cell": {"a": 4.141, "c": 23.633}, "sites": [["Ba", "1a", 0, 0, 0], ["Sr", "1a", 0, 0, 0.2894], ["Sr", "1a", 0, 0, 0.5743], ["Ca", "1b", "1/3", "2/3", 0.1455], ["Ca", "1b", "1/3", "2/3", 0.8497], ["Ca", "1c", "2/3", "1/3", 0.4311], ["Ca", "1c", "2/3", "1/3", 0.7156]], "relaxed_in": "r²SCAN", "starting_structure": "a calculated one from the Alexandria database"}, "values": {"sites": {"Ba": {"Vzz_1e21_V_per_m2": -8.17, "asymmetry": 0.0, "Vzz_axis": "along c", "isotope": "137Ba", "quadrupole_coupling_size_MHz": 46.6, "highest_NQR_line_MHz": 23.3}, "Sr1": {"Vzz_1e21_V_per_m2": null}, "Sr2": {"Vzz_1e21_V_per_m2": null}, "Ca1": {"Vzz_1e21_V_per_m2": null}, "Ca2": {"Vzz_1e21_V_per_m2": null}, "Ca3": {"Vzz_1e21_V_per_m2": null}, "Ca4": {"Vzz_1e21_V_per_m2": null}}}, "ground_state": {"method": "r²SCAN", "program": "dft", "energy_above_hull_meV_per_atom": 21, "magnetic_order": "ferrimagnetic", "kind_of_order_is_decided_in_this_method": false}, "notes_on_the_results": {"notes": ["In 10²¹ V/m², Vzz comes out as −0.49 (asymmetry 0.00) at Sr1, −0.74 (asymmetry 0.00) at Sr2, −0.09 (asymmetry 0.00) at Ca1, −0.08 (asymmetry 0.00) at Ca2, −0.16 (asymmetry 0.00) at Ca3 and +0.03 (asymmetry 0.00) at Ca4. That isn't given as a value, since it changes much with the k-points.", "At Ba, a coarser mesh of k-points changes the gradient by 25%.", "The remaining notes are on the crystal's structure and ground state.", "The magnetic order is undecided, since the lowest states are too close to rank with confidence. DFT often gives a metal weak moments that the real one lacks, so this one's may not be real.", "The magnetic order is in doubt, since the runs that ranked the orders may have filled the orbitals differently."]}, "run_times": {"this_property": ["r²SCAN single point with electric field gradients, 2 runs (7 atoms, spin-polarised): 3.2 min (576 k-points) and 31 min (1,600 k-points) on 16 vCPUs."]}}